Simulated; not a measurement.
{"formula": "SrGdAgTe3", "space_group": "Cmcm", "property": "magnetic ordering temperature, exchange couplings and magnons", "method": {"name": "r²SCAN+rVV10 fit to collinear orders' energies, with a classical Monte Carlo", "program": "The DFT code and UppASD 6.0.2", "known_error": "Our tests had too few crystals with such spins to give its error."}, "notes": ["These values belong to the calculated collinear order, which may well not be the real one, and another order would have others.", "The couplings are from the energies of collinear orders, with the relaxed crystal held. 12 runs were made, in cells of up to 24 atoms. The k-meshes have 12 to 24 points.", "The Curie–Weiss temperature is much rougher than an ordering temperature, and can have the wrong sign where couplings compete.", "With the same couplings, quantum spins S would have mean-field and Curie–Weiss temperatures (S + 1)/S times as large as these classical ones.", "The model leaves out the spins' dipolar energy, which matters where they order at a few kelvin.", "The values leave out spin–orbit coupling.", "The remaining notes are on the crystal's structure and ground state.", "Without spin–orbit coupling, a narrow gap in r²SCAN+rVV10 of a compound of Sb, Te, Hg or Tl can be too wide as well as too narrow.", "With spin–orbit coupling a gap in r²SCAN+rVV10 is usually too narrow, so it needn't be nearer the real one than the gap without.", "r²SCAN+rVV10 can choose the wrong magnetic order, or give one to a crystal that really has none."], "caution": "Some of these results are doubtful; see the notes after them.", "structure": {"cell": {"a": 4.423, "b": 14.693, "c": 11.404}, "sites": [["Ag", "4c", 0, 0.4725, 0.25], ["Sr", "4c", 0, 0.7595, 0.25], ["Gd", "4a", 0, 0, 0], ["Te", "4c", 0, 0.0896, 0.25], ["Te", "8f", 0, 0.3566, 0.0576]], "relaxed_in": "r²SCAN+rVV10", "starting_structure": "a calculated one from the Alexandria database"}, "values": {"neel_temperature_K": null}, "ground_state": {"method": "r²SCAN+rVV10", "program": "dft", "energy_above_hull_meV_per_atom": 0, "magnetic_order": "antiferromagnetic", "kind_of_order_is_decided_in_this_method": false}, "notes_on_the_results": {"notes": ["The fit is too poor for any of the figures below to be given as a value. Such a misfit comes from couplings of more than two spins, from orbitals that are filled differently in different orders, or from longer couplings than could be fitted.", "They are fitted to E = −Σ J e·e over pairs of unit vectors, so a positive J favours parallel spins. There are 4 couplings, out to 7.7 Å, which take in those of longer bonds. Of the couplings, 1 is too small to tell from none, and taken as none. The model lacks a coupling between spins two steps apart along a row of neighbours, at 8.8 Å, which no order in a merely doubled cell can show. The fit misses the energies by 0.11 meV per spin, where those energies span 0.77 meV per spin. The spins are Gd 7.0 μB, by the orders' net moments.", "The chief couplings in meV, each with the first atom's number of such neighbours and how their spins lie: Gd–Gd −0.10 (2 at 5.70 Å, parallel), −0.06 (4 at 7.22 Å, opposed), −0.09 (4 at 7.67 Å, half opposed).", "All of one atom's couplings add up to: Gd +0.02 meV. In such a sum each counts as positive where it favours this order. In the model, parallel spins lie 0.40 meV per spin above this order, with the structure held.", "Cooled in UppASD, the model ends in another collinear order, 0.39 meV per spin below this order. That gain is 97.8% of the cooled state's energy. In that state the Gd–Gd pairs at 5.70 Å that are parallel in this order have a mean cosine of −1.00, and the Gd–Gd pairs at 7.67 Å that are parallel in this order have a mean cosine of −1.00.", "In a classical Monte Carlo (UppASD) the cooled state orders at 2.4 K, against 3.1 K in mean field. That state isn't the collinear order that was calculated. The Curie–Weiss temperature is −3.1 K for these classical spins.", "The remaining notes are on the crystal's structure and ground state.", "The magnetic order is undecided, since the lowest states are too close to rank with confidence.", "The gap depends on the order: in r²SCAN+rVV10 and on the same k-points, another state, with a net moment of 7.0 μB per formula unit, has a gap that is 0.29 eV narrower.", "The ground state's band edges weren't searched for again with spin–orbit coupling, so its gap with that may be too wide."]}, "run_times": {"this_property": ["r²SCAN+rVV10 single point, 7 runs (24 atoms, spin-polarised): from 15 s to 37 s (both of those: 15 k-points) on 16 vCPUs (Intel Xeon), summing to 2.9 min.", "r²SCAN+rVV10 single point, 5 runs (spin-polarised): from 31 s (12 atoms, 24 k-points) to 66 s (24 atoms, 12 k-points) on 4 vCPUs (Intel Xeon), summing to 4.2 min.", "UppASD, classical Heisenberg Monte Carlo temperature scan with the model's ground state (4 spins and 20 couplings per cell, supercells of some thousands of spins): 25 s on 16 vCPUs (AMD EPYC).", "Together these used 70 vCPU-minutes."]}}